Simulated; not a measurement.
{"formula": "YScO3", "space_group": "Imma", "property": "Seebeck coefficient against doping and temperature", "of": {"carriers": "electrons"}, "method": {"name": "Boltzmann equation at a constant relaxation time, on HSE06's bands with spin–orbit coupling, as our own script fitted them to its levels and r²SCAN's", "program": "The DFT code and BoltzTraP2 26.3.1", "known_error": "In our only tests with gaps over 1 eV in r²SCAN, on three oxides and TiCoSb, whose gaps reach 2.2 eV, it fell short of all 14 measured coefficients, typically by a third."}, "notes": ["BoltzTraP2 interpolated the bands from 116 k-points that symmetry leaves distinct, and misses further points near the edges by about 1 meV.", "Each mass is that of one parabolic band with as many electrons and the same conductivity or Seebeck coefficient.", "The values without an axis are for grains of all orientations side by side.", "While one sign of carrier conducts, the coefficient depends on how the relaxation time changes with energy, and not on its length. The second set of values has scattering in proportion to the density of states, which in doped crystals missed measurements by more, nearly always falling short, and sometimes had the wrong sign.", "Doping only moves the Fermi level in the static crystal's bands, which is crude at 10²¹ per cm³. Phonon drag and polarons are left out, and whether the crystal can be so doped or so heated isn't calculated.", "The remaining notes are on the crystal's structure and ground state.", "The gap in r²SCAN is typically 20 to 30% too narrow, by our tests."], "caution": "The crystal's structure or ground state is in some doubt; see the notes after the results.", "values": {"net_doping_per_cm3": [1e+18, 1e+19, 1e+20, 1e+21], "seebeck_coefficient_microvolt_per_K": {"300 K": [-432, -240, -84, -37], "600 K": [-527, -331, -155, -75], "900 K": [-597, -401, -218, -110]}, "seebeck_coefficient_with_scattering_by_density_of_states_microvolt_per_K": {"300 K": [-382, -193, -52, -5], "600 K": [-468, -273, -95, -4], "900 K": [-519, -322, -135, -13]}, "seebeck_coefficient_by_axis_microvolt_per_K": {"a": {"300 K": [-433, -240, -86, -39], "600 K": [-531, -335, -160, -79], "900 K": [-604, -408, -225, -114]}, "b": {"300 K": [-430, -237, -79, -37], "600 K": [-520, -324, -147, -74], "900 K": [-588, -392, -209, -108]}, "c": {"300 K": [-434, -242, -88, -34], "600 K": [-532, -336, -159, -71], "900 K": [-601, -404, -220, -106]}}, "conductivity_over_relaxation_time_1e18_per_ohm_m_s": {"300 K": [0.044, 0.44, 4.1, 29], "600 K": [0.041, 0.41, 3.9, 28], "900 K": [0.038, 0.37, 3.6, 27]}, "conductivity_over_relaxation_time_by_axis_1e18_per_ohm_m_s": {"a": {"300 K": [0.042, 0.42, 4.0, 31], "600 K": [0.04, 0.4, 3.8, 30], "900 K": [0.037, 0.37, 3.6, 29]}, "b": {"300 K": [0.051, 0.51, 4.6, 28], "600 K": [0.046, 0.46, 4.2, 27], "900 K": [0.04, 0.4, 3.7, 26]}, "c": {"300 K": [0.039, 0.39, 3.8, 27], "600 K": [0.038, 0.38, 3.6, 27], "900 K": [0.035, 0.35, 3.4, 26]}}, "fermi_level_above_the_conduction_band_bottom_eV": {"300 K": [-0.06, 0.0, 0.12, 0.4], "600 K": [-0.19, -0.06, 0.09, 0.38], "900 K": [-0.34, -0.15, 0.05, 0.36]}, "conductivity_mass_in_electron_masses": {"300 K": [0.64, 0.64, 0.68, 0.99], "600 K": [0.68, 0.69, 0.72, 1.0], "900 K": [0.75, 0.75, 0.79, 1.0]}, "seebeck_mass_in_electron_masses": {"300 K": [0.62, 0.62, 0.63, 1.2], "600 K": [0.65, 0.65, 0.69, 1.3], "900 K": [0.75, 0.75, 0.81, 1.3]}, "highest_power_factor_over_relaxation_time_1e10_W_per_m_K2_s": {"300 K": 3.9, "600 K": 16, "900 K": 33}, "doping_at_that_power_factor_per_cm3": {"300 K": 1e+21, "600 K": 1e+21, "900 K": 1e+21}, "seebeck_coefficient_at_that_power_factor_microvolt_per_K": {"300 K": -37, "600 K": -75, "900 K": -110}, "with_a_coefficient_of_at_least_100_microvolt_per_K": {"highest_power_factor_over_relaxation_time_1e10_W_per_m_K2_s": {"300 K": 3.2, "600 K": 11}, "doping_at_that_power_factor_per_cm3": {"300 K": 4e+19, "600 K": 3e+20}, "seebeck_coefficient_at_that_power_factor_microvolt_per_K": {"300 K": -137, "600 K": -101}}, "gap_of_these_bands_eV": 5.22}, "structure": {"cell": {"a": 5.605, "b": 8.101, "c": 5.509}, "sites": [["Y", "4e", 0, 0.25, 0.4657], ["Sc", "4a", 0, 0, 0], ["O", "4e", 0, 0.25, 0.8648], ["O", "8g", 0.25, 0.0775, 0.25]], "relaxed_in": "r²SCAN", "starting_structure": "a calculated one from the Alexandria database"}, "ground_state": {"method": "r²SCAN", "program": "dft", "energy_above_hull_meV_per_atom": 83, "magnetic_order": "none"}, "notes_on_the_results": {"notes": ["The bands are r²SCAN's, corrected by a fit to HSE06's own levels at 47 k-points. Near the edges the fit misses a point that is left out of it by about 8 meV, on average.", "The bands have a gap of 5.22 eV, against a gap of 4.20 eV in r²SCAN with spin–orbit coupling.", "Within 0.3 eV of their bottom, the conduction bands have minima at Γ (one valley) and at Γ (one valley, 0.26 eV higher).", "The highest power factor is sought among the dopings of 10¹⁷ to 10²¹ per cm³ that give the coefficient the carriers' own sign, and leave the Fermi level within 0.5 eV of the gap. At 300, 600 and 900 K it is still rising at one of those limits. At 300 and 600 K its coefficient is under 100 μV/K in size, so the carriers' own conduction of heat would leave a poor thermoelectric.", "The remaining notes are on the crystal's structure and ground state.", "Another structure of this formula, one from the Materials Project in space group Pnma, lies 67 meV per atom below the crystal."]}, "run_times": {"this_property": ["r²SCAN+SOC single point with band energies, 3 runs (10 atoms, 72 k-points): from 8 s (bands at 25 k-points) to 11 s (bands at 58 k-points) on 16 vCPUs (AMD EPYC), summing to 28 s.", "r²SCAN+SOC single point with band energies, 3 runs (10 atoms, 72 k-points): from 12 s (bands at 4 k-points) to 16 s (bands at 13 k-points) on 4 vCPUs (AMD EPYC), summing to 41 s.", "Gaussian-process model of a hybrid's correction to the bands, 3 runs: 1 to 2 s each on 4 vCPUs (AMD EPYC), summing to 5 s.", "HSE06+SOC single point with band energies, 2 runs (10 atoms, 48 k-points, light settings): 45 s (bands at 15 k-points) and 51 s (bands at 19 k-points) on 16 vCPUs (AMD EPYC).", "BoltzTraP2, band interpolation and Boltzmann transport (10 atoms, 9 bands, 116 irreducible k-points): 9 s on 4 vCPUs (AMD EPYC).", "BoltzTraP2, band interpolation and search for valleys (10 atoms, 9 bands, 116 irreducible k-points): 3 s on 4 vCPUs (AMD EPYC).", "Together these used 37 vCPU-minutes."]}}